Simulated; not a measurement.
{"formula": "Li2PaBr6", "space_group": "P-31c", "property": "relaxed structure and formation energy", "method": {"name": "r²SCAN+rVV10", "program": "dft", "known_error": "On compounds of Pa to Cm in our tests, with or without rVV10, it missed over 50 measured formation enthalpies by 0.07 to 0.08 eV per atom and 147 volumes by 2.2% on average. Its competing phases and elements may have used any of our builds. Put on one zero, their energies agreed within 0.13 meV per atom in nine of ten, but about one magnetic run in fifty ended in another state."}, "notes": ["A learned potential took the relaxation's first steps, and DFT finished it. No distortion of lower symmetry was looked for, except any that an order of spins or orbitals brings, so the crystal may be unstable against one.", "The values with spin–orbit coupling rest on a further run, with no atom moved and the spins started along c. All the others leave it out. With Pa to Cm we haven't tested the coupling's effect on the formation energy against measurement, and it can differ much between functionals and between programs.", "The hull is built from a list of measured and predicted phases of these elements, in the same method. Most of those were relaxed by a learned potential and then loosely by DFT, which in a few left the potential's cell as it was.", "In our tests the cohesive energies of Th to Cm missed by up to 1 eV per atom.", "A label such as Li1 counts that element's sites, in the structure's order.", "The formation energy is relative to bcc Li, tetragonal Pa and solid Br₂.", "Few compounds of Pa have been made, so a missing competing phase is likelier than usual.", "A partly filled 5f shell has several states in r²SCAN, and a calculation can end in one that is up to 0.1 eV per atom above the lowest, with another gap and another ranking of the magnetic orders.", "The moments on protactinium are the spins alone, without the orbital moment, which opposes the spin and is usually as large or larger. The real moments on protactinium, and their order, may be quite different, or they may vanish.", "Protactinium has no stable isotope, so this crystal is radioactive.", "With spin–orbit coupling a gap in r²SCAN+rVV10 is usually too narrow, so it needn't be nearer the real one than the gap without.", "r²SCAN+rVV10 can choose the wrong magnetic order, or give one to a crystal that really has none."], "caution": "Some of these results are doubtful; see the notes after them.", "structure": {"cell": {"a": 6.871, "c": 12.63}, "sites": [["Li", "2a", 0, 0, 0.25], ["Li", "2c", "1/3", "2/3", 0.25], ["Pa", "2d", "2/3", "1/3", 0.25], ["Br", "12i", 0.0063, 0.3333, 0.1268]], "relaxed_in": "r²SCAN+rVV10", "before_relaxation": {"source": "a guess, made by putting other elements into another crystal's structure, and relaxing or resizing it with learned potentials", "space_group": "P-31c", "cell": {"a": 6.882, "c": 13.434}, "sites": [["Li", "2a", 0, 0, 0.25], ["Li", "2c", "1/3", "2/3", 0.25], ["Pa", "2d", "2/3", "1/3", 0.25], ["Br", "12i", 0.0051, 0.3335, 0.1334]]}}, "values": {"formation_energy_eV_per_atom": -1.72, "energy_above_hull_meV_per_atom": 0, "cohesive_energy_eV_per_atom": 3.83, "band_gap_eV": 1.25, "gap_is_direct": true, "least_direct_gap_eV": 1.25, "density_g_per_cm3": 4.66, "volume_Å3_per_atom": 28.69, "magnetic_order": "ferromagnetic", "kind_of_order_is_decided_in_this_method": false, "net_moment_μB_per_formula_unit": 1.0, "formation_energy_with_spin_orbit_eV_per_atom": -1.717, "band_gap_with_spin_orbit_eV": 1.03, "dimensions_of_bonding": 2, "is_polar": false, "nearest_neighbours_Å": {"Li–Br": 2.75, "Pa–Br": 2.8}, "neighbours": {"Li1": "6 Br at 2.75 Å [LiBr₆ octahedron]", "Li2": "6 Br at 2.75 Å [LiBr₆ octahedron]", "Pa": "6 Br at 2.80 Å [PaBr₆ octahedron]", "Br": "2 Li at 2.75 Å and 1 Pa at 2.80 Å"}, "shortest_distances_of_other_pairs_Å": {"Li–Li": 3.97, "Li–Pa": 3.97}, "lowest_mixture_of_other_formulas": [{"formula": "PaBr4", "space_group": "I4_1/a", "share_of_atoms": 0.556, "formation_energy_eV_per_atom": -1.688, "structure_is_by_analogy": true}, {"formula": "LiBr", "space_group": "Fm-3m", "share_of_atoms": 0.444, "formation_energy_eV_per_atom": -1.736, "structure_is_from": "the Materials Project"}], "energy_above_that_mixture_meV_per_atom": -11}, "notes_on_the_results": {"notes": ["The lowest orders that were compared lie within 1 meV per magnetic atom of each other, so in this method the crystal would order only below about 10 K, if at all, unless other pairs of spins couple more strongly.", "Through its 6 Br, each Li shares edges with 3 Li and 3 Pa. Through its 6 Br, Pa shares edges with 6 Li.", "The strongest bonds, judged by their lengths, form layers, and the shortest contact between those is Br–Br at 3.93 Å.", "The PaBr₄ in the mixture lies 4 meV per atom below a measured form, which is in space group I4_1/amd (COD 1527192).", "Another structure of this formula, one built by analogy with a form of Li₂UBr₆, in space group P-31m, is level with the crystal, and has nearly the same volume.", "The magnetic order is undecided, since the lowest states are too close to rank with confidence.", "The band gap is direct, at M. Both edges of the gap belong to the majority spin. r²SCAN puts the filled 5f levels of protactinium too high and the empty ones too low, so the real gap may be much wider than r²SCAN's, as it was by 1.5 to 2 eV in our tests of three dioxides."]}, "run_times": {"relaxation_and_ground_state": ["The learned potential PET-MAD, first guess at the structure, which DFT may not use (18 atoms): 12 s on 4 vCPUs (AMD EPYC).", "r²SCAN+rVV10 single point, 5 runs (18 atoms): from 19 s (18 k-points, light settings) to 36 s (32 k-points, spin-polarised) on 4 vCPUs (Intel Xeon), summing to 2.2 min.", "r²SCAN+rVV10 single point, 4 runs (36 atoms, spin-polarised, light settings): from 12 s (9 k-points) to 27 s (16 k-points) on 16 vCPUs (Intel Xeon), summing to 74 s.", "r²SCAN+rVV10 relaxation, 3 runs (18 atoms, spin-polarised): from 16 s (75 k-points, 2 steps) to 21 s (32 k-points, 6 steps) on 16 vCPUs (Intel Xeon), summing to 54 s.", "r²SCAN+rVV10 single point with band energies, 3 runs (18 atoms, spin-polarised): from 10 s (75 k-points, bands at 6 k-points) to 39 s (75 k-points, bands at 25 k-points) on 16 vCPUs (Intel Xeon), summing to 74 s.", "r²SCAN+rVV10+SOC single point with band energies, 2 runs (18 atoms, 18 k-points): 27 s (with a search for the band edges over many further k-points) and 39 s (bands at 13 k-points) on 16 vCPUs (Intel Xeon).", "Together these used 81 vCPU-minutes."]}}